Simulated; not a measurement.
{"formula": "LuVO4", "space_group": "I4_1/a", "property": "Bader charges", "method": {"name": "r²SCAN, with Bader's analysis of the density", "program": "our DFT code", "known_error": "In our tests on over 100 crystals, our DFT code's and VASP's mean charges of an element differed by 0.01 e in the median, and by about 0.3 e at most, in perchlorates, where our DFT code's match a calculation with all the electrons."}, "notes": ["A Bader charge is not an oxidation state: in a salt it's usually smaller, and in an alloy it also counts how the atoms share the space.", "Our own script averages the atoms' charges, and gives any maximum of the density on a bond between two like atoms of a non-metal or metalloid to those atoms.", "The remaining notes are on the crystal's structure and ground state.", "A real form can lie above another if it is made at high pressure or temperature. DFT can also misrank two forms, as r²SCAN puts rutile above anatase, and hcp Co above bcc.", "In our tests on thirteen oxides of pentavalent V, the gap in r²SCAN was from 13% narrower than the measured one to 30% wider, and more often wider."], "structure": {"origin_choice": 2, "cell": {"a": 4.97, "c": 10.991}, "sites": [["Lu", "4a", 0, 0.25, 0.125], ["V", "4b", 0, 0.25, 0.625], ["O", "16f", 0.1502, 0.006, 0.2938]], "relaxed_in": "r²SCAN", "starting_structure": "a calculated one from the Materials Project"}, "values": {"mean_charges_e": {"Lu": 2.3, "V": 2.31, "O": -1.15}, "mean_basin_volumes_Å3": {"Lu": 11.4, "V": 6.8, "O": 12.4}}, "ground_state": {"method": "r²SCAN", "program": "our DFT code", "energy_above_hull_meV_per_atom": 21, "magnetic_order": "none"}, "notes_on_the_results": {"notes": ["The remaining notes are on the crystal's structure and ground state.", "The crystal's relaxation began in space group C2/c with 12 atoms in the primitive cell, and ended within 0.03 Å of the higher symmetry of space group I4_1/a.", "The crystal lies 21 meV per atom above another structure of this formula, a measured one (COD 9013518) in space group I4_1/amd."]}, "run_times": {"this_property": ["Our DFT code, r²SCAN single point with Bader charges (12 atoms, 288 k-points): 30 s on 4 vCPUs (Intel Xeon)."]}}